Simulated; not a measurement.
{"formula": "Rb2Pd3US6", "space_group": "Fmmm", "property": "Bader charges", "method": {"name": "r²SCAN, with Bader's analysis of the density", "program": "our DFT code", "known_error": "In our tests on over 100 crystals, our DFT code's and VASP's mean charges of an element differed by 0.01 e in the median, and by about 0.3 e at most, in perchlorates, where our DFT code's match a calculation with all the electrons."}, "notes": ["A Bader charge is not an oxidation state: in a salt it's usually smaller, and in an alloy it also counts how the atoms share the space.", "Our own script averages the atoms' charges, and gives any maximum of the density on a bond between two like atoms of a non-metal or metalloid to those atoms.", "The values leave out spin–orbit coupling.", "The remaining notes are on the crystal's structure and ground state.", "A partly filled 5f shell has several states in r²SCAN, and a calculation can end in one that is up to 0.1 eV per atom above the lowest, with another gap and another ranking of the magnetic orders.", "The ground state's moments on uranium are the spins alone, without the orbital moments that spin–orbit coupling brings. The real moments on uranium, and their order, may be quite different, or they may vanish.", "r²SCAN puts the filled 5f levels of uranium too high and the empty ones too low, so the real gap may be much wider than r²SCAN's.", "r²SCAN can choose the wrong magnetic order, or give one to a crystal that really has none."], "caution": "The crystal's structure or ground state is in some doubt; see the notes after the results.", "structure": {"cell": {"a": 9.806, "b": 14.679, "c": 16.954}, "sites": [["Rb", "8f", 0.25, 0.25, 0.25], ["Rb", "8h", 0, 0.2022, 0], ["Pd", "8g", 0.3235, 0, 0], ["Pd", "16n", 0.1613, 0, 0.1582], ["U", "8i", 0, 0, 0.3326], ["S", "16m", 0, 0.109, 0.2006], ["S", "32p", 0.1922, 0.1099, 0.3992]], "relaxed_in": "r²SCAN", "starting_structure": "a measured one from the Crystallography Open Database"}, "values": {"mean_charges_e": {"Rb": 0.85, "Pd": 0.28, "U": 2.08, "S": -0.77}, "mean_basin_volumes_Å3": {"Rb": 28.4, "Pd": 19.7, "U": 19.1, "S": 28.2}}, "ground_state": {"method": "r²SCAN", "program": "our DFT code", "energy_above_hull_meV_per_atom": 0, "magnetic_order": "ferromagnetic", "kind_of_order_is_decided_in_this_method": false}, "notes_on_the_results": {"notes": ["The remaining notes are on the crystal's structure and ground state.", "The magnetic order is undecided, since the lowest states are too close to rank with confidence."]}, "run_times": {"this_property": ["Our DFT code, r²SCAN single point with Bader charges (24 atoms, 96 k-points, spin-polarised): 2.2 min on 16 vCPUs (AMD EPYC)."]}}